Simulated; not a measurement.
{"formula": "Li3InN2", "space_group": "Ia-3", "property": "Bader charges", "method": {"name": "r²SCAN, with Bader's analysis of the density", "program": "our DFT code", "known_error": "In our tests on over 100 crystals, our DFT code's and VASP's mean charges of an element differed by 0.01 e in the median, and by about 0.3 e at most, in perchlorates, where our DFT code's match a calculation with all the electrons."}, "notes": ["Sites are numbered by element in the order of the structure's list, and are given only where an element's atoms differ by 0.05 e or more.", "A Bader charge is not an oxidation state: in a salt it's usually smaller, and in an alloy it also counts how the atoms share the space.", "Our own script averages the atoms' charges, and gives any maximum of the density on a bond between two like atoms of a non-metal or metalloid to those atoms.", "The remaining notes are on the crystal's structure and ground state.", "The gap in r²SCAN is typically 20 to 30% too narrow, by our tests."], "structure": {"cell": {"a": 10.093}, "sites": [["Li", "48e", 0.1108, 0.1149, 0.8508], ["In", "16c", 0.124, 0.124, 0.124], ["N", "8a", 0, 0, 0], ["N", "24d", 0.2493, 0, 0.25]], "relaxed_in": "r²SCAN", "starting_structure": "a calculated one from the Materials Project"}, "values": {"mean_charges_e": {"Li": 0.86, "In": 1.34, "N": -1.96}, "charges_of_unlike_sites_e": {"N1": -2.01, "N2": -1.95}, "mean_basin_volumes_Å3": {"Li": 3.1, "In": 16.2, "N": 19.4}}, "ground_state": {"method": "r²SCAN", "program": "our DFT code", "energy_above_hull_meV_per_atom": 0, "magnetic_order": "none"}, "run_times": {"this_property": ["Our DFT code, r²SCAN single point with Bader charges (48 atoms, 5×5×5 k-mesh): 16 s on 16 vCPUs (Intel Xeon)."]}}